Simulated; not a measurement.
{"formula": "Sc4ZrAl2", "space_group": "R-3m", "property": "a calculation that gave no result", "of": {"calculation": "magnetocrystalline anisotropy", "settings": {"functional": "r2SCAN", "self-consistent": false}}, "method": {"name": "magnetocrystalline anisotropy, for the crystal as relaxed in r²SCAN", "program": "dft"}, "caution": "The crystal's structure or ground state is in some doubt; see the notes after the results.", "structure": {"cell": {"a": 4.88, "c": 22.071}, "sites": [["Sc", "6c", 0, 0, 0.1353], ["Sc", "6c", 0, 0, 0.4085], ["Zr", "3a", 0, 0, 0], ["Al", "6c", 0, 0, 0.2709]], "relaxed_in": "r²SCAN", "starting_structure": "a calculated one from the Alexandria database"}, "ground_state": {"method": "r²SCAN", "program": "dft", "energy_above_hull_meV_per_atom": 79, "magnetic_order": "antiferromagnetic", "kind_of_order_is_decided_in_this_method": false}, "notes_on_the_results": {"notes": ["The anisotropy is not settled, since the spins' response to spin–orbit coupling could not be solved.", "The remaining notes are on the crystal's structure and ground state.", "The magnetic order is undecided, since the lowest states are too close to rank with confidence. Only some starts reach its moments, and DFT often gives such a metal moments that the real one lacks, so this one's may not be real."]}, "run_times": {"this_calculation": ["r²SCAN single point with force-theorem magnetic anisotropy, stopped by an error (14 atoms, 128 k-points, spin-polarised): 40 s on 16 vCPUs (Intel Xeon)."]}}